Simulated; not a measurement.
{"formula": "CsPb2Cl5", "space_group": "I4/mcm", "property": "electric field gradients and quadrupole couplings", "method": {"name": "r²SCAN+rVV10", "program": "dft", "known_error": "In our tests on 74 crystals, 83 quadrupole couplings of various elements lay typically 10% from the measured ones, and within 25% four times in five, though small ones can be far off."}, "notes": ["The gradients are for atoms at rest. Vzz is the tensor's principal value of largest size. A coupling is the size of eQVzz/h, for the isotope's tabulated quadrupole moment Q (Stone, IAEA, INDC(NDS)-0833, 2021). A site's number counts its element's sites in the structure's order.", "Spin–orbit coupling is left out, which can move the gradients at and beside Pb. In our tests it moved some heavy elements' by next to nothing, and Bi's in Bi₂Se₃ by over half.", "We haven't compared a gradient at Pb with measurement, so the known error doesn't cover it.", "The remaining notes are on the crystal's structure and ground state.", "Without spin–orbit coupling, the gap in r²SCAN+rVV10 of a halide of Tl or Pb is typically about 10% too narrow.", "With spin–orbit coupling a gap in r²SCAN+rVV10 is usually too narrow, so it needn't be nearer the real one than the gap without."], "caution": "Some of these results are doubtful; see the notes after them.", "values": {"sites": {"Cs": {"Vzz_1e21_V_per_m2": 0.147, "asymmetry": 0.0, "isotope": "133Cs", "quadrupole_coupling_size_MHz": 0.012, "highest_NQR_line_MHz": 0.003}, "Pb": {"Vzz_1e21_V_per_m2": 14.6, "asymmetry": 0.9}, "Cl1": {"Vzz_1e21_V_per_m2": -7.32, "asymmetry": 0.0, "Vzz_axis": "along c", "isotope": "35Cl", "quadrupole_coupling_size_MHz": 14.5, "highest_NQR_line_MHz": 7.23}, "Cl2": {"Vzz_1e21_V_per_m2": 3.67, "asymmetry": 0.5, "Vzz_axis": "towards a neighbouring Pb", "isotope": "35Cl", "quadrupole_coupling_size_MHz": 7.25, "highest_NQR_line_MHz": 3.77}}}, "structure": {"cell": {"a": 8.083, "c": 14.506}, "sites": [["Cs", "4a", 0, 0, 0.25], ["Pb", "8h", 0.1651, 0.6651, 0], ["Cl", "4c", 0, 0, 0], ["Cl", "16l", 0.1537, 0.6537, 0.3725]], "relaxed_in": "r²SCAN+rVV10", "starting_structure": "a measured one from the Crystallography Open Database"}, "ground_state": {"method": "r²SCAN+rVV10", "program": "dft", "energy_above_hull_meV_per_atom": 0, "magnetic_order": "none"}, "notes_on_the_results": {"notes": ["By Löwdin's projections, Cl1's p orbital along the axis of Vzz holds 1.89 electrons, and the two across it 1.78 each on average; Cl2's p orbital along the axis of Vzz holds 1.77 electrons, and the two across it 1.84 each on average. These counts move charge from anions to cations, so they compare only between sites with like neighbours, and to about 0.03 electron. In our tests an imbalance of under 0.2 electron followed the gradient poorly.", "Where the asymmetry is near 1, Vzz's sign and axis say little."]}, "run_times": {"this_property": ["r²SCAN+rVV10 single point with electric field gradients (16 atoms, 5×5×5 k-mesh): 28 s on 4 vCPUs (AMD EPYC).", "r²SCAN+rVV10 single point (16 atoms, 5×5×5 k-mesh): 40 s on 4 vCPUs (AMD EPYC).", "Together these used 4.5 vCPU-minutes."]}}